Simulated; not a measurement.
{"formula": "Ti3Au2Al3", "space_group": "Pmmm", "property": "Bader charges", "method": {"name": "r²SCAN, with Bader's analysis of the density", "program": "our DFT code", "known_error": "In our tests on over 100 crystals, our DFT code's and VASP's mean charges of an element differed by 0.01 e in the median, and by about 0.3 e at most, in perchlorates, where our DFT code's match a calculation with all the electrons."}, "notes": ["Sites are numbered by element in the order of the structure's list, and are given only where an element's atoms differ by 0.05 e or more.", "A Bader charge is not an oxidation state: in a salt it's usually smaller, and in an alloy it also counts how the atoms share the space.", "Our own script averages the atoms' charges, and gives any maximum of the density on a bond between two like atoms of a non-metal or metalloid to those atoms.", "Electrons between the atoms, as in an electride, count as an atom's unless the density has a maximum there.", "The values leave out spin–orbit coupling.", "The remaining notes are on the crystal's structure and ground state.", "r²SCAN can give a metal moments that are too large, or that the real one lacks, and can choose the wrong order."], "structure": {"cell": {"a": 4.053, "b": 4.117, "c": 7.7}, "sites": [["Ti", "1a", 0, 0, 0], ["Ti", "2s", 0.5, 0, 0.2531], ["Au", "2r", 0, 0.5, 0.2522], ["Al", "1c", 0, 0, 0.5], ["Al", "1f", 0.5, 0.5, 0], ["Al", "1h", 0.5, 0.5, 0.5]], "relaxed_in": "r²SCAN", "starting_structure": "a calculated one from the Alexandria database"}, "values": {"mean_charges_e": {"Ti": 1.09, "Au": -2.42, "Al": 0.52}, "charges_of_unlike_sites_e": {"Al1": 0.66, "Al2": 0.27, "Al3": 0.64}, "mean_basin_volumes_Å3": {"Ti": 11.6, "Au": 27.4, "Al": 13.0}}, "ground_state": {"method": "r²SCAN", "program": "our DFT code", "energy_above_hull_meV_per_atom": 12, "magnetic_order": "antiferromagnetic"}, "run_times": {"this_property": ["Our DFT code, r²SCAN single point with Bader charges (16 atoms, 336 k-points, spin-polarised): 46 s on 16 vCPUs (AMD EPYC)."]}}